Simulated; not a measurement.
{"formula": "CoAuAl2", "space_group": "P4/mmm", "property": "electric field gradients and quadrupole couplings", "method": {"name": "r²SCAN", "program": "dft", "known_error": "These runs use the DFT code's usual PAW data, as the ground state did."}, "notes": ["The gradients are for atoms at rest. Vzz is the tensor's principal value of largest size. A coupling is the size of eQVzz/h, for the isotope's tabulated quadrupole moment Q (Stone, IAEA, INDC(NDS)-0833, 2021).", "Spin–orbit coupling is left out, which can move the gradients at and beside Au. In our tests it moved some heavy elements' by next to nothing, and Bi's in Bi₂Se₃ by over half.", "The gradients are those of the magnetic state, whose order, uneven filling of the orbitals or slight distortion can give a site a gradient or an asymmetry that the structure's symmetry forbids. Where it makes a site's atoms differ, the largest is given. An NQR line leaves out the hyperfine field of that order, which would split it.", "The remaining notes are on the crystal's structure and ground state.", "r²SCAN puts the magnetic metals Cr, Fe and Co too low in energy beside many of their compounds, so one that has been made can seem unstable, most of all where that element is among its competing phases.", "r²SCAN can give a metal moments that are too large, or that the real one lacks, and can choose the wrong order."], "caution": "Some of these results are doubtful; see the notes after them.", "values": {"sites": {"Co": {"Vzz_1e21_V_per_m2": 1.29, "asymmetry": 0.04, "isotope": "59Co", "quadrupole_coupling_size_MHz": 13.1, "highest_NQR_line_MHz": 2.81}, "Au": {"Vzz_1e21_V_per_m2": -12.2, "asymmetry": 0.01, "Vzz_axis": "along c (towards a neighbouring Co)", "isotope": "197Au", "quadrupole_coupling_size_MHz": 161, "highest_NQR_line_MHz": 80.5}, "Al": {"Vzz_1e21_V_per_m2": 0.17, "asymmetry": 0.09, "isotope": "27Al", "quadrupole_coupling_size_MHz": 0.618, "highest_NQR_line_MHz": 0.185}}}, "structure": {"cell": {"a": 3.023, "c": 6.007}, "sites": [["Co", "1a", 0, 0, 0], ["Au", "1b", 0, 0, 0.5], ["Al", "2h", 0.5, 0.5, 0.2192]], "relaxed_in": "r²SCAN", "starting_structure": "a calculated one from the Alexandria database"}, "ground_state": {"method": "r²SCAN", "program": "dft", "energy_above_hull_meV_per_atom": 60, "magnetic_order": "antiferromagnetic"}, "notes_on_the_results": {"notes": ["By Löwdin's projections in the DFT code, Au's d orbitals hold 9.58 electrons, and dxy + dx²−y² − (dxz + dyz)/2 − dz² is +0.03, with z along the axis of Vzz. These counts move charge from anions to cations, so they compare only between sites with like neighbours, and to about 0.03 electron. A positive imbalance makes Vzz more positive, but uneven p orbitals, which aren't counted, often outweigh it.", "The gradient at Au is less sure than the known error says. Those of linear gold(I) were 11 to 38% too small, and those of square-planar gold(III) up to 1.9 mm/s off, most of all where the measured one is near zero.", "At Co and Al, a coarser mesh of k-points may change the gradient by up to a quarter, or by 0.04 × 10²¹ V/m² where it is small.", "The remaining notes are on the crystal's structure and ground state.", "The crystal's relaxation began in space group Pmma with 8 atoms in the primitive cell, and ended within 0.03 Å of the higher symmetry of space group P4/mmm."]}, "run_times": {"this_property": ["r²SCAN single point with electric field gradients (16 atoms, 840 k-points, spin-polarised): 37 s on 16 vCPUs (AMD EPYC).", "r²SCAN single point with electric field gradients on a coarser k-mesh as a check (16 atoms, 396 k-points, spin-polarised): 2.8 min on 4 vCPUs (Intel Xeon).", "r²SCAN single point (16 atoms, 392 k-points, spin-polarised): 41 s on 16 vCPUs (Intel Xeon).", "Together these used 32 vCPU-minutes."]}}